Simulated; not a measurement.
{"formula": "Y2P", "space_group": "P-3m1", "property": "one free layer's structure and bands, and the energy to peel it off the crystal", "method": {"name": "r²SCAN+rVV10", "program": "dft", "known_error": "Layers with moments or a Hubbard U are all but untested against measurement, and in our tests of r²SCAN+rVV10 on others its exfoliation energies lay within the wide scatter of measurements for three crystals and 35% under the one measurement for a fourth, and of gapless layers only graphene has been compared, whose work function it put 0.3 eV too low."}, "notes": ["The layer's values leave out spin–orbit coupling.", "The free layer keeps the order of spins that it has within the crystal, and no other was tried.", "r²SCAN can give a metal moments that the real one lacks, so the layer's may be false, and so may the bands that it has with them.", "The layer was relaxed with about 14 Å of vacuum between its images, keeping its symmetry, and wasn't tested for distortions or unstable vibrations. Its cell is converged to about 0.3% by its stress, with any steps made between relaxations in fixed cells.", "The space group and the ground state are the bulk crystal's, as are the sizes of the errors in the later notes, though their warnings about the method hold for the layer too."], "caution": "Some of these results are doubtful; see the notes after them.", "values": {"exfoliation_energy_meV_per_Å2": 118.8, "exfoliation_energy_meV_per_atom": 524, "layer_band_gap_eV": 0.0, "layer_states_at_fermi_level_per_eV_per_atom": 0.96, "layer_work_function_eV": 3.42, "layer_magnetic_order": "antiferromagnetic", "layer_thickness_between_outermost_nuclei_Å": 3.11, "layer_strain_when_freed_percent": -0.9, "layer_spacing_in_the_crystal_Å": 6.31, "shortest_contact_between_layers_Å": 3.87}, "structure": {"free_layer": {"layer_group_in_its_standard_setting": "p-3m1", "cell": {"a": 3.872, "b": 3.872, "gamma": 120.0}, "columns": ["element", "x", "y", "height_Å", "moment_within_its_sphere_μB"], "atoms": [["Y", 0.3333, 0.6667, -1.556, 0.17], ["Y", 0.6667, 0.3333, 1.556, -0.17], ["P", 0.0, 0.0, 0.0, 0.0]], "relaxed_in": "r²SCAN+rVV10"}, "bulk_crystal": {"cell": {"a": 3.907, "c": 6.315}, "sites": [["Y", "2d", "1/3", "2/3", 0.2508], ["P", "1a", 0, 0, 0]], "relaxed_in": "r²SCAN+rVV10", "starting_structure": "a calculated one from the Alexandria database"}}, "ground_state": {"method": "r²SCAN+rVV10", "program": "dft", "energy_above_hull_meV_per_atom": 66, "magnetic_order": "antiferromagnetic"}, "notes_on_the_results": {"notes": ["The shortest contact between the crystal's layers is Y–Y, which may be partly a chemical bond, unlike those in the van der Waals crystals of our tests.", "The remaining notes are on the crystal's structure and ground state.", "Only some starts reach its moments, and DFT often gives such a metal moments that the real one lacks, so this one's may not be real."]}, "run_times": {"this_property": ["r²SCAN+rVV10 single point, 7 runs (3 atoms, spin-polarised): from 18 s (196 k-points, cell with vacuum) to 3.1 min (2,156 k-points) on 4 vCPUs (Intel Xeon), summing to 10 min.", "r²SCAN+rVV10 single point, 2 runs (3 atoms, 2,156 k-points, spin-polarised): 10 to 50 s each on 16 vCPUs.", "r²SCAN+rVV10 relaxation in a fixed cell, 3 runs (3 atoms, 196 k-points, spin-polarised, cell with vacuum): from 7 s (3 steps) to 15 s (4 steps) on 16 vCPUs (Intel Xeon), summing to 35 s.", "r²SCAN+rVV10 single point with band energies (3 atoms, 196 k-points, bands at 115 k-points, spin-polarised, cell with vacuum): 16 s on 16 vCPUs (Intel Xeon).", "Together these used 70 vCPU-minutes."]}}